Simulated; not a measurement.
{"formula": "Mg2SnO4", "space_group": "Imma", "property": "point defect", "of": {"defect": "Al on Sn's site"}, "method": {"name": "r²SCAN supercell at one k-point, searched from several starting structures in PBEsol, relaxed in VASP, given its energies by single points in our DFT code, corrected for its size, and set against HSE06's band edges", "program": "VASP 6.6.1 for the supercells' structures, with our DFT code for their energies, our DFT code for the band edges and the permittivity, and pydefect 0.10.1 for the correction", "known_error": "Twenty-four acceptors' levels were 0.26 eV from measured ones on average, and mostly too deep, and localised holes were up to 0.8 eV too deep; formation energies were 0.5 eV off for Schottky and Frenkel pairs, nearly all in halides, and a like calculation of neutral oxygen vacancies was 0.8 eV off. All those tests but the oxygen vacancies' had VASP's energies for the supercells, and not our DFT code's. The cells weren't relaxed again in our DFT code, which would usually change the energies only slightly. A capture's relaxation and emission peak are more sensitive to that."}, "notes": ["Charges from +1 to −1 were calculated, in a supercell of 84 atoms whose images lie 10.5 Å apart. There, at one mean-value k-point, away from Γ, VASP relaxed ten defect structures with PBEsol, and then, with r²SCAN, the best at each charge that the defect held. A relaxation stops, often at its first step in the second functional, once it is predicted to gain under 4 meV more in the first or 8 meV in the second, and that gain is counted. One that runs out of steps may have up to 50 meV left. The size correction (after Kumagai and Oba) uses a static permittivity of 7.5 to 8.8 by axis.", "Each charge's spin was chosen at a k-point that splits degenerate levels, and in PBEsol unless another came close there, so a higher one may be the true one. Only the nearest neighbours are listed, so longer bonds may be left out. HSE06 often makes so wide a gap too narrow, by a few tenths of an eV or, in the widest, by over 2 eV, so levels may lie further from one edge or both than is given, and one just inside the true gap may be missed. The edges' error also passes into the formation energies of charged states, and of those with a shallow or localised carrier.", "The remaining notes are on the crystal's structure and ground state.", "The gap in r²SCAN is typically 20 to 30% too narrow, by our tests."], "caution": "Some of these results are doubtful; see the notes after them.", "structure": {"cell": {"a": 6.046, "b": 6.216, "c": 8.596}, "sites": [["Mg", "4c", 0.25, 0.25, 0.25], ["Mg", "4e", 0, 0.25, 0.6371], ["Sn", "4a", 0, 0, 0], ["O", "8h", 0, 0.0181, 0.2357], ["O", "8i", 0.2334, 0.25, 0.0037]], "relaxed_in": "r²SCAN", "starting_structure": "a calculated one from the Materials Project"}, "values": {"host_band_gap_eV": 4.48, "stable_charges": [0, -1], "further_charges_may_be_stable": true, "transition_levels": [{"charges": "0/-1", "above_valence_band_eV": 2.01, "below_conduction_band_eV": 2.47, "kind": "hole localised at the defect"}], "formation_energy_with_fermi_level_at_valence_band_top_eV": {"0": 1.63, "-1": 3.64}, "formation_energy_with_fermi_level_in_mid_gap_eV": 1.41, "growth_for_these_energies": {"favours_the_defect": "most", "chemical_potentials_from_elements_at_0_K_eV": {"Al": -6.77, "Sn": -3.42}, "in_equilibrium_with": ["O₂ gas at 1000 K and 1 bar", "solid MgO from the Materials Project", "solid MgAl₂O₄ from the Materials Project"]}, "unpaired_electrons": {"0": 1, "-1": 0}, "capture_of_a_carrier": {"charge_before": 0, "captures": "electron", "zero_phonon_line_eV": 2.47, "relaxation_energy_eV": 1.27, "mean_phonon_energy_meV": 60, "huang_rhys_factor": 21.1, "classical_barrier_to_nonradiative_capture_eV": 0.28, "emission_peak_if_radiative_eV": 1.19, "emission_width_at_300_K_eV": 0.72}}, "ground_state": {"method": "r²SCAN", "program": "our DFT code", "energy_above_hull_meV_per_atom": 10, "magnetic_order": "none"}, "notes_on_the_results": {"notes": ["Aligned by the mean electrostatic potential, HSE06's valence-band top lies 0.81 eV below r²SCAN's, and its conduction-band bottom 0.20 eV above r²SCAN's, whose gap is 3.47 eV with the supercell's settings. These values leave out spin–orbit coupling, which hardly changes the ground state's gap. Unless it is said below, a deep level stays put while those edges move, so its depth changes by that edge's shift.", "The formation energies and levels are from single points in our DFT code with r²SCAN, at the same k-point, on the structures that VASP relaxed: the perfect cell's and the defect's at charges of +1, 0 and −1, and also as the trapped hole distorts it. The elements' energies are our DFT code's too, as the chemical potentials are. The structures, the spins, the orbitals that decide which states count and the relaxation that follows a capture are VASP's. So are r²SCAN's own gap and band edges above, and the energy by which the perfect crystal traps a carrier, which therefore compares only roughly with the energies here.", "At the level (0/−1) the hole is localised on a single O (one with 1 Al and 3 Mg neighbours). Its energy is taken from the orbital that it empties, in the distorted cell with that orbital filled, since r²SCAN would spread it out, and moves with the valence-band top from r²SCAN to HSE06.", "At a charge of −1, it has 6 O at 1.90 to 2.00 Å, where Sn had 6 O at 2.03 to 2.10 Å. At a charge of +1, with two unpaired electrons and 61% of the atoms' spin on two O, it has 6 O at 1.94 Å, where Sn had 6 O at 2.03 to 2.10 Å. At a charge of 0 the defect has the localised hole. 80% of its orbital is on one O. The O's bond to Al, of 1.90 Å, lengthens by 0.11 Å, and its 3 bonds to Mg, of 1.97 to 2.06 Å, lengthen by between 0.09 and 0.22 Å.", "At a charge of 0 the defect can capture an electron from the conduction-band bottom, which frees 2.47 eV. The atoms then move, by 1.8 amu^½ Å in mass-weighted distance, and give 1.27 eV to phonons, so the emission peaks at 1.19 eV. Of that relaxation, 0.36 eV is the correction for the cell's size, mostly for the ions' polarisation beyond it. The motion and its forces are only those within the cell. By the forces that set off that motion, the phonons' mean energy is 60 meV, and so the Huang–Rhys factor is 21. That makes the band 0.65 eV wide at half its height in the cold, and 0.72 eV at 300 K. The two states' parabolas cross 0.28 eV up, which is the classical barrier to capture without light. Any error in HSE06's gap passes into these energies. Stiff modes rule the phonons' mean energy, so the Huang–Rhys factor is a lower bound. In our tests in GaN, this method's emission peaks were 0.15 to 0.9 eV too low.", "At a charge of +1, but for the move of the valence-band top to HSE06's, holes are bound hardly more deeply than in the perfect crystal, if at all, and may lie on the host. So that charge isn't counted. By this method a hole also traps itself in the perfect crystal, by 0.81 eV, so no more than the rest of its depth binds it to the defect. Whether a charge more positive than 0 is stable isn't known, since that turns on an energy that this method can't give.", "These numbers aren't settled, and are only for information. With the Fermi level at the valence-band top, the formation energy came out at 1.56 eV at a charge of +1. Counted from the valence-band top, the runs put the level (+1/0) at 0.08 eV.", "O₂ is taken as no richer than at 1000 K and 1 bar, and all else is at 0 K. With the Fermi level less than 0.83 eV below the conduction-band bottom its energy is below zero, so it would form until it had pushed the Fermi level back.", "The remaining notes are on the crystal's structure and ground state.", "The crystal lies 10 meV per atom above another structure of this formula, one from Alexandria in space group P4_122."]}, "run_times": {"this_property": ["Our DFT code, r²SCAN single point (14 atoms, 4×4×4 k-mesh): 9 s on 4 vCPUs (AMD EPYC).", "Our DFT code, HSE06 single point with band energies (14 atoms, 3×3×3 k-mesh, bands at 1 k-point): 14 s on 16 vCPUs (AMD EPYC).", "Our DFT code, r²SCAN single point with band energies (14 atoms, 5×5×5 k-mesh, bands at 4 k-points): 11 s on 4 vCPUs (AMD EPYC).", "Our DFT code, r²SCAN DFPT Γ-point phonons, permittivity and Born charges with their ground state (14 atoms, 4×4×4 k-mesh, further k-points of its own for the field's response): 23 s on 16 vCPUs (AMD EPYC).", "pydefect, finite-size charge corrections, 17 runs: 2 to 5 s each on 4 vCPUs (AMD EPYC), summing to 61 s.", "Our DFT code, r²SCAN single point, 5 runs (84 atoms, 1 k-point): from 40 s to 2.1 min (spin-polarised) on 4 vCPUs (Intel Xeon), summing to 6.5 min.", "Our DFT code, r²SCAN single point with band energies (14 atoms, 5×5×5 k-mesh, bands at 16 k-points): 18 s on 4 vCPUs (Intel Xeon).", "Its runs, timed or not, include those on the perfect crystal, and any on an element, but not those behind its hull of competing phases."]}}